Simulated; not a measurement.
{"formula": "Y2SnN", "space_group": "R-3m", "property": "electric field gradients and quadrupole couplings", "method": {"name": "r²SCAN", "program": "dft", "known_error": "In our tests on 74 crystals, 83 quadrupole couplings of various elements lay typically 10% from the measured ones, and within 25% four times in five, though small ones can be far off."}, "notes": ["The gradients are for atoms at rest. Vzz is the tensor's principal value of largest size. A coupling is the size of eQVzz/h, for the isotope's tabulated quadrupole moment Q (Stone, IAEA, INDC(NDS)-0833, 2021).", "Spin–orbit coupling is left out, which can move the gradients at and beside Sn. In our tests it moved some heavy elements' by next to nothing, and Bi's in Bi₂Se₃ by over half."], "caution": "Some of these results are doubtful; see the notes after them.", "values": {"sites": {"Y": {"Vzz_1e21_V_per_m2": 1.16, "asymmetry": 0.0}, "Sn": {"Vzz_1e21_V_per_m2": -36.3, "asymmetry": 0.0}, "N": {"Vzz_1e21_V_per_m2": 0.1, "asymmetry": 0.0, "Vzz_axis": "along c", "isotope": "14N", "quadrupole_coupling_size_MHz": 0.05, "highest_NQR_line_MHz": 0.038}}}, "structure": {"cell": {"a": 3.548, "c": 22.874}, "sites": [["Y", "6c", 0, 0, 0.2241], ["Sn", "3a", 0, 0, 0], ["N", "3b", 0, 0, 0.5]], "relaxed_in": "r²SCAN", "starting_structure": "a calculated one from the Alexandria database"}, "ground_state": {"method": "r²SCAN", "program": "dft", "energy_above_hull_meV_per_atom": 111, "magnetic_order": "none"}, "notes_on_the_results": {"notes": ["By Löwdin's projections, N's p orbital along the axis of Vzz holds 1.41 electrons, and the two across it 1.40 each on average. These counts move charge from anions to cations, so they compare only between sites with like neighbours, and to about 0.03 electron. In our tests an imbalance of under 0.2 electron followed the gradient poorly.", "At Y and Sn, a coarser mesh of k-points may change the gradient by up to a quarter, or by 0.04 × 10²¹ V/m² where it is small."]}, "run_times": {"this_property": ["r²SCAN single point with electric field gradients, 2 runs (4 atoms): 10 s (6,125 k-points) and 20 s (16,000 k-points) on 16 vCPUs (Intel Xeon).", "r²SCAN single point (4 atoms, 2,700 k-points): 11 s on 4 vCPUs (AMD EPYC).", "Together these used 8.7 vCPU-minutes."]}}